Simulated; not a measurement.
{"formula": "K4Nb6O17", "space_group": "Pnma", "property": "the electronic and static permittivities, Born charges and optical vibrations at Γ", "method": {"name": "the dielectric response, starting from the crystal as relaxed in HSE06", "program": "our DFT code", "run_in": "HSE06", "by_quantity": ["birefringence: HSE06, of the electrons alone, at long wavelengths; in size", "refractive index: HSE06, of the electrons alone, at long wavelengths"], "in_general": "Perturbation theory gives the electronic permittivity and, except in most magnets, the Born charges. Where it can't take the ground state's functional, another stands in. Harmonic vibrations give the ions' part. Against measurements, r²SCAN's electronic permittivity was typically 5% off (HSE06's 2%), at worst 31% high or 66% low, and the top frequency 3%. Across 120 crystals, r²SCAN's static permittivity was typically 4% off below 20, and 21% above. Our DFT code gives the electrons' response and force constants. A repeat uses VASP. Our own scripts take slopes where runs give only forces or Berry phases, impose symmetry and sum rules, find the modes, and apply Gonze and Lee's formulas.", "caveats": ["Those differ slightly, which adds to the error of any difference between the runs, and can by itself fail a check."]}, "caution": "Some of these results are doubtful; see the notes after them.", "values": {"electronic_permittivity": 3.48, "static_permittivity": null, "refractive_index": 1.866, "birefringence": 0.159, "lowest_optical_vibration_at_Γ_in_cm⁻¹": null, "highest_vibration_at_Γ_without_the_longitudinal_shift_in_cm⁻¹": null, "highest_vibration_at_Γ_with_the_longitudinal_shift_in_cm⁻¹": null}, "structure": {"cell": {"a": 33.39, "b": 7.803, "c": 6.485}, "sites": [["K", "4c", 0.0183, 0.25, 0.2253], ["K", "4c", 0.0821, 0.25, 0.6652], ["K", "4c", 0.2181, 0.25, 0.3353], ["K", "4c", 0.2812, 0.25, 0.8366], ["Nb", "4c", 0.4051, 0.25, 0.3529], ["Nb", "4c", 0.4503, 0.25, 0.8091], ["Nb", "8d", 0.1257, 0.0074, 0.2286], ["Nb", "8d", 0.1737, 0.0028, 0.7842], ["O", "4c", 0.0017, 0.25, 0.634], ["O", "4c", 0.1198, 0.25, 0.2062], ["O", "4c", 0.1682, 0.25, 0.7657], ["O", "4c", 0.3432, 0.25, 0.2757], ["O", "4c", 0.381, 0.25, 0.6887], ["O", "4c", 0.4291, 0.25, 0.1019], ["O", "4c", 0.4538, 0.25, 0.5059], ["O", "8d", 0.0687, 0.5121, 0.3006], ["O", "8d", 0.1087, 0.5131, 0.9036], ["O", "8d", 0.1485, 0.0024, 0.4861], ["O", "8d", 0.1782, 0.501, 0.0819], ["O", "8d", 0.2237, 0.5232, 0.7038]], "relaxed_in": "HSE06", "starting_structure": "a measured one from the Crystallography Open Database"}, "notes_on_the_results": {"notes": ["Our DFT code calculated the response to a field by perturbation theory in HSE06, for the relaxed crystal. The field's k-mesh was a little too coarse. So the response is corrected by two thirds of the change that r²SCAN shows from that mesh to a converged one, since HSE06's electronic permittivity changed by about that share in our tests. Uncorrected, its mean is 3.46.", "Electronic permittivity ε∞, with the ions held: 3.09 along a, 3.68 along b and 3.68 along c, with a mean of 3.48. Well below the gap and above the vibrations, the mean gives a refractive index of 1.866, and the birefringence is 0.159.", "Born charges in e, as means over directions, with their range over an element's sites: K +1.28 to +1.30, Nb +5.05 to +6.39, O −3.11 to −1.86.", "The run for the vibrations at Γ was stopped at our time limit, so neither they nor the static permittivity are given."], "on_the_method": {"caveats": ["Our DFT code calculated the response to a field by perturbation theory in HSE06, for the relaxed crystal. The field's k-mesh was a little too coarse. So the response is corrected by two thirds of the change that r²SCAN shows from that mesh to a converged one, since HSE06's electronic permittivity changed by about that share in our tests."]}}, "run_times": {"this_calculation": ["Our DFT code, HSE06 DFPT Γ-point phonons with their ground state, unfinished (108 atoms, 9 k-points): 17 h on 32 vCPUs (AMD EPYC).", "Our DFT code, HSE06 single point (108 atoms, 4 k-points): 2.5 min on 16 vCPUs (AMD EPYC).", "Our DFT code, HSE06 DFPT permittivity and Born charges with their ground state (108 atoms, 4 k-points): 1.7 h on 32 vCPUs (AMD EPYC).", "Our DFT code, r²SCAN DFPT permittivity and Born charges with their ground state (108 atoms, 4 k-points): 32 min on 16 vCPUs (Intel Xeon).", "Our DFT code, r²SCAN DFPT permittivity and Born charges with their ground state (108 atoms, 12 k-points, further k-points of its own for the field's response): 3.6 min on 16 vCPUs (Intel Xeon).", "Together these used 619 vCPU-hours."]}}